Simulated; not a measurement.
{"formula": "C20H18Br2O4", "space_group": "P-1", "property": "effective masses", "method": {"name": "r²SCAN+rVV10 without spin–orbit coupling or phonons, as the bare bands' conductivity masses, averaged over each edge's carriers at 300 K", "program": "The DFT code and BoltzTraP2 26.3.1"}, "notes": ["A carrier's mass is the harmonic mean over directions.", "The distance to the next band is the least at one k-point, among the states within 0.1 eV of the edge.", "Coordinates of k are in the reciprocal axes of the conventional cell.", "The remaining notes are on the crystal's structure and ground state.", "In a crystal of molecules, the gap in r²SCAN+rVV10 was typically 35 to 45% narrower than by G₀W₀ in our tests."], "caution": "Some of these results are doubtful; see the notes after them.", "values": {"electron_mass_mₑ": 1.4, "electron_masses_by_direction_mₑ": {"at 3° from [1−11]": 0.63, "at 16° from b": 2.8, "at 21° from the normal to the bc plane": 3.6}, "electron_density_of_states_mass_mₑ": 1.7, "effective_density_of_conduction_states_at_300_K_per_cm3": 5.6e+19, "conduction_bottom_at": "zone-boundary point k = (0, 0, 0.5)", "distance_to_the_next_conduction_band_eV": 0.69, "hole_mass_mₑ": 3.6, "hole_masses_by_direction_mₑ": {"at 2° from b": 1.7, "at 13° from a": 5.1, "at 11° from the normal to the ab plane": 24}, "hole_density_of_states_mass_mₑ": 3.8, "effective_density_of_valence_states_at_300_K_per_cm3": 1.8e+20, "valence_top_at": "zone-boundary point k = (0.5, 0, 0)", "distance_to_the_next_valence_band_eV": 0.41}, "structure": {"cell": {"a": 5.485, "b": 7.103, "c": 12.241, "alpha": 75.06, "beta": 80.67, "gamma": 81.32}, "sites": [["C", "2i", 0.0031, 0.0083, 0.0539], ["C", "2i", 0.0017, 0.2167, 0.7517], ["C", "2i", 0.1062, 0.812, 0.9072], ["C", "2i", 0.1104, 0.634, 0.328], ["C", "2i", 0.1265, 0.8531, 0.1401], ["C", "2i", 0.1862, 0.8416, 0.5735], ["C", "2i", 0.3549, 0.5541, 0.3023], ["C", "2i", 0.3742, 0.7766, 0.1166], ["C", "2i", 0.4642, 0.3896, 0.3883], ["C", "2i", 0.4876, 0.6277, 0.1961], ["H", "2i", 0.0052, 0.5777, 0.4097], ["H", "2i", 0.0007, 0.8693, 0.6177], ["H", "2i", 0.1934, 0.1597, 0.7302], ["H", "2i", 0.1954, 0.6976, 0.9702], ["H", "2i", 0.1769, 0.7973, 0.4956], ["H", "2i", 0.2275, 0.8414, 0.8265], ["H", "2i", 0.2842, 0.9715, 0.5535], ["H", "2i", 0.3211, 0.4311, 0.8242], ["H", "2i", 0.4791, 0.8334, 0.0347], ["O", "2i", 0.3095, 0.6836, 0.652], ["O", "2i", 0.3619, 0.325, 0.4837], ["Br", "2i", 0.1624, 0.3153, 0.1279]], "relaxed_in": "r²SCAN+rVV10", "starting_structure": "a measured one from the Crystallography Open Database"}, "ground_state": {"method": "r²SCAN+rVV10", "program": "dft", "energy_above_hull_meV_per_atom": 208, "magnetic_order": "none"}, "notes_on_the_results": {"notes": ["The remaining notes are on the crystal's structure and ground state.", "Its volume ends 5% smaller than in the measured structure from which it began. The calculation leaves out thermal and zero-point expansion."], "on_the_method": {"known_error": "We have no test on crystals of molecules or on bands as narrow as its holes', whose masses depend strongly on the functional, and whose real carriers often hop as small polarons."}}, "run_times": {"this_property": ["r²SCAN+rVV10 single point with band energies, 5 runs (44 atoms, 24 k-points): from 17 s (bands at 61 k-points) to 36 s (bands at 320 k-points) on 16 vCPUs (Intel Xeon), summing to 2.2 min.", "BoltzTraP2, band interpolation and Boltzmann transport (44 atoms, 2 bands, 576 irreducible k-points): 5 s on 4 vCPUs (AMD EPYC).", "Together these used 36 vCPU-minutes."]}}